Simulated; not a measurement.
{"title": "Ligand's decomposition on a metal, on bare Rh(111): first Et is adsorbed alone; and in this step it breaks at its C–H bond", "sort": "ligand's decomposition on a metal", "process": "Steps of this sort occur in chemical vapour and atomic layer deposition. These molecules and this surface are one of many combinations that were calculated for comparison, and need not be a working process.", "equation": "Et* → CH₂=CH₂* + H*", "notation": "A star marks what is bound to the surface.", "surface": "bare Rh(111), carrying the product of C₂H₆ → Et* + H", "molecules": ["C₂H₆, ethane"], "series": [{"series": "on several surfaces: first Et is adsorbed alone; and in this step it breaks at its C–H bond", "what_changes": "the surface", "here": "bare Rh(111)"}, {"series": "on bare Rh(111): first L is adsorbed alone; and in this step it breaks at its C–H bond", "what_changes": "the ligand L", "here": "Et"}], "method": {"slab": "The slab was cut from the bulk crystal, with 4 atomic layers. The lowest 2 are held at the bulk's places. The cell has r²SCAN+rVV10's own lattice constants. For this record DFT relaxed all but the 32 held atoms of the slab's 71 (Rh₆₄C₂H₅), in a periodic cell of 10.71 by 10.71 Å at 120° (0.99 nm²) that is 22.5 Å high.", "dft": "Plane-wave PAW DFT in our DFT code, with a cutoff of 510 eV (around which the plane waves fade out), a 3×3 mesh of k-points centred on Γ, Gaussian smearing of 0.2 eV and a dipole correction. Structures were converged on r²SCAN+rVV10's own forces, to 0.03 eV/Å unless a doubt says otherwise, by our optimiser, in which a learned potential only chooses the next point. Each energy is then a single point with a search for lower electronic states, magnetic ones included. That search keeps the metal's magnetic order.", "search": "Paths were searched with the potential PET-MAD (PET-MAD-S 1.6, learned from r²SCAN without spin), with D3(BJ) added. From 9 choices of reacting atoms it relaxed 208 poses with the bonds half made, tried to climb from 21 of them to saddles, and drove the bonds from 20 other starts, and found 28 paths, repeats included. The choices were of these sorts: with the ligand's H brought to a Rh atom bonded to nine Rh; with the ligand's H brought to a Rh atom bonded to one C and nine Rh. A second learned potential made 135 further searches for saddles. The path that is given began as the second potential's proposal. 5 of the lowest paths were then tried in DFT. The record gives one that runs downhill from the gas if there is one, and otherwise the lowest, preferring those without side reactions. Each saddle has a negative curvature in DFT, and was followed down on both sides. A lower path, or another reaction altogether, may exist.", "zero_point_terms": "They are harmonic, from the vibrations of 8 atoms at and around the reacting bonds, with all the others held. Each is for r²SCAN+rVV10's own states, and needn't suit a method whose value is between others."}, "known_errors": ["This sort of step passed our check against measurements. Against 3 measured barriers to breaking a C–H bond of an alkyl or of formate, on Cu and Al, with zero-point terms added, r²SCAN+rVV10 was off by 0.17 eV on average (16% of their mean size), and too low in each. On the same structures the error was 0.20 eV (19%) in rev-vdW-DF2, 0.23 eV (22%) in RPBE. Of 2 differences over 0.3 eV between those cases, r²SCAN+rVV10 had the right sign in 2, and was off by 0.21 eV (30%) on average. One reference rests on a desorption peak with an assumed prefactor, and no other bond or metal was checked.", "In 97 random steps of this kind, searched with one potential, a second search with twice the tries found a path more than 0.1 eV lower, or one with no barrier, in 16, where barriers averaged 0.9 eV. Three slower ones hadn't ended, and neither search can find a mechanism that wasn't among its routes.", "On our structures, mostly of non-metals, VASP's single points repeated 133 of r²SCAN+rVV10's barriers to 0.008 eV on average (1% of their mean size), and 159 reaction energies to 0.012 eV (1%). A finer k-mesh moved such values by under 0.01 eV on average (under 1%), and by 0.17 eV at most.", "Energies are electronic ones, extrapolated to no smearing, with no zero-point, thermal or entropy terms and no spin–orbit coupling. They hold for this slab and coverage, and the slab's size wasn't varied for this case."], "doubts": ["Some of these results are doubtful; see the notes after them."], "reacting_bonds": {"site_and_mechanism": "with the ligand's H brought to a Rh atom bonded to one C and nine Rh (as the search began, since a pair that it drew together doesn't meet on the path)", "bonds_to_break": ["C66–H70"], "pairs_that_the_search_drew_together": ["H70–Rh55"], "bonds_free_to_break_or_stay": ["C65–Rh55"]}, "outcome": "One saddle was found on the path.", "values": [{"quantity": "barrier", "definition": "The energy of the saddle less that of the surface before the step.", "eV": {"r²SCAN+rVV10": 0.38, "rev-vdW-DF2": 0.38, "RPBE": 0.52}, "agreement": "The slab's 2 methods with dispersion span 0.00 eV, or 0% of r²SCAN+rVV10's value.", "zero_point_term_to_add_eV": {"r²SCAN+rVV10": -0.14}}, {"quantity": "reverse barrier", "definition": "The energy of the saddle less that of the path's end.", "eV": {"r²SCAN+rVV10": 0.67, "rev-vdW-DF2": 0.63, "RPBE": 0.6}, "agreement": "The slab's 2 methods with dispersion span 0.04 eV, or 6% of r²SCAN+rVV10's value.", "zero_point_term_to_add_eV": {"r²SCAN+rVV10": -0.02}}, {"quantity": "reaction energy", "definition": "The energy of the path's end less that of the surface before the step. It's negative where the step releases energy. The product is the minimum in which this path ends, and may not be the lowest.", "eV": {"r²SCAN+rVV10": -0.29, "rev-vdW-DF2": -0.26, "RPBE": -0.09}, "zero_point_term_to_add_eV": {"r²SCAN+rVV10": -0.12}}, {"quantity": "reaction energy to the lowest product found", "definition": "The same equation's energy, to the lowest product of a separate search over sites and conformers, which a learned potential proposed and DFT relaxed. No path to that product was calculated. This case's series take this value. Its route or site, before it relaxed: with the ligand's H brought to a Rh atom bonded to one C and nine Rh. In it C65 is bonded to H68, H67, C66 and Rh51; C66 is bonded to H69, H71, C65 and Rh51; H70 is bonded to Rh60, Rh56 and Rh55.", "eV": {"r²SCAN+rVV10": -0.43, "rev-vdW-DF2": -0.35, "RPBE": -0.19}}], "rate_constants": {"about": "log₁₀ of rates in s⁻¹ over one saddle at one site, by harmonic transition-state theory. Each takes its method's energies, and r²SCAN+rVV10's quantum vibrations of the atoms that the zero-point terms cover, with those under 50 cm⁻¹ raised to that. The spread is that of the methods with dispersion. It isn't the whole error, since tunnelling, other paths, anharmonic motion and the other atoms' entropy are left out. None is given where a barrier is too low for the theory, or from a molecule that the method binds by under 3kT. They haven't been checked against measurements, and aren't rates of growth or etching.", "tables": [{"of": "From the surface before the step over the saddle.", "rates": [{"celsius": 100, "log10_per_second": {"r²SCAN+rVV10": 9.0, "rev-vdW-DF2": 9.1, "RPBE": 7.2}, "spread_in_decades": 0.1}, {"celsius": 200, "log10_per_second": {"r²SCAN+rVV10": 9.8, "rev-vdW-DF2": 9.9, "RPBE": 8.4}, "spread_in_decades": 0.1}, {"celsius": 300, "log10_per_second": {"r²SCAN+rVV10": 10.3, "rev-vdW-DF2": 10.4, "RPBE": 9.1}, "spread_in_decades": 0.1}, {"celsius": 400, "log10_per_second": {"r²SCAN+rVV10": 10.7, "rev-vdW-DF2": 10.7, "RPBE": 9.7}, "spread_in_decades": 0.0}]}, {"of": "Backwards from the path's end over the saddle.", "rates": [{"celsius": 100, "log10_per_second": {"r²SCAN+rVV10": 4.1, "rev-vdW-DF2": 4.7, "RPBE": 5.1}, "spread_in_decades": 0.6}, {"celsius": 200, "log10_per_second": {"r²SCAN+rVV10": 6.1, "rev-vdW-DF2": 6.5, "RPBE": 6.9}, "spread_in_decades": 0.4}, {"celsius": 300, "log10_per_second": {"r²SCAN+rVV10": 7.4, "rev-vdW-DF2": 7.7, "RPBE": 8.0}, "spread_in_decades": 0.3}, {"celsius": 400, "log10_per_second": {"r²SCAN+rVV10": 8.3, "rev-vdW-DF2": 8.6, "RPBE": 8.8}, "spread_in_decades": 0.3}]}]}, "notes": ["In rev-vdW-DF2 the atoms' moments differ much from r²SCAN+rVV10's in the surface before the step, the saddle and the path's end.", "In RPBE the atoms' moments differ much from r²SCAN+rVV10's in the surface before the step, the saddle and the path's end."], "states": {"about": "All of these are r²SCAN+rVV10's, unless a key names another method. An atom's number is its place in the cell, and a bonded neighbour is any atom within about 1.3 times the sum of the covalent radii, which at a saddle can be a mere contact. Energies count from the surface before the step, with any arriving gas far away. An imaginary wavenumber is from DFT's curvature along a direction that the optimiser's model gave, so its size is a lower limit. Stiff vibrations are the harmonic ones above 1300 cm⁻¹, of the atoms around the reacting bonds alone. Atoms' moments are Hirshfeld's. A d band's centre is taken from 10 eV below the Fermi level to 5 eV above. The dipole is the whole cell's, and is positive where its positive end is on top.", "in_order": [{"state": "the surface before the step", "is": "a minimum", "energy_eV": 0.0, "lengths_Å": {"C66–H70": 1.1, "H70–Rh55": 4.01, "C65–Rh55": 2.08}, "bonded_neighbours_Å": {"Rh55": "C65 2.08, 9 Rh at 2.68 to 2.76", "C65": "H68 1.09, H67 1.09, C66 1.51, Rh55 2.08", "C66": "H70 1.10, H69 1.10, H71 1.10, C65 1.51", "H70": "C66 1.10"}, "bader_charges_e": {"Rh55": 0.07, "C65": -0.1, "C66": 0.02, "H70": 0.01}, "moments_muB": {"cell": 0.93, "Rh55": -0.16, "C65": 0.01, "C66": -0.01, "H70": 0.0}, "work_function_eV": 4.82, "d_band_centres_from_the_fermi_level_eV": {"Rh55": -1.98}, "cell's_moment_by_method_muB": {"r²SCAN+rVV10": 0.9, "rev-vdW-DF2": 0.0, "RPBE": 0.0}, "dipole_e_Å": 0.22}, {"state": "the path's start", "is": "a minimum", "energy_eV": 0.01, "lengths_Å": {"C66–H70": 1.11, "H70–Rh55": 3.19, "C65–Rh55": 2.08}}, {"state": "the saddle", "is": "a saddle", "energy_eV": 0.38, "lengths_Å": {"C66–H70": 1.53, "H70–Rh55": 3.44, "C65–Rh55": 2.09}, "imaginary_wavenumber_per_cm": 918, "stiff_vibrations_per_cm": [1414, 1441, 1928, 3010, 3020, 3080, 3106], "bonded_neighbours_Å": {"Rh55": "C65 2.09, 9 Rh at 2.65 to 2.75", "C65": "H67 1.09, H68 1.09, C66 1.49, Rh55 2.09", "C66": "H71 1.09, H69 1.09, C65 1.49, Rh51 2.23", "H70": "Rh51 1.61"}, "bader_charges_e": {"Rh55": 0.06, "C65": -0.11, "C66": -0.11, "H70": 0.02}, "moments_muB": {"cell": 1.12, "Rh55": -0.16, "C65": 0.0, "C66": 0.0, "H70": 0.0}, "work_function_eV": 4.68, "dipole_e_Å": 0.3, "other_bonds_since_the_reactants": "Rh51–C66 and Rh51–H70 formed"}, {"state": "the path's end", "is": "a minimum", "energy_eV": -0.29, "lengths_Å": {"C66–H70": 2.61, "H70–Rh55": 4.25, "C65–Rh55": 2.11}, "stiff_vibrations_per_cm": [1420, 1455, 3022, 3036, 3092, 3122], "bonded_neighbours_Å": {"Rh55": "C65 2.11, 9 Rh at 2.64 to 2.72", "C65": "H67 1.09, H68 1.09, C66 1.46, Rh55 2.11", "C66": "H69 1.09, H71 1.09, C65 1.46, Rh51 2.13", "H70": "Rh63 1.81, Rh51 1.82, Rh62 1.85"}, "bader_charges_e": {"Rh55": 0.06, "C65": -0.11, "C66": -0.1, "H70": -0.18}, "moments_muB": {"cell": 1.17, "Rh55": -0.17, "C65": 0.0, "C66": 0.0, "H70": 0.0}, "work_function_eV": 4.87, "dipole_e_Å": 0.2, "other_bonds_since_the_reactants": "Rh51–C66, Rh51–H70, Rh62–H70 and Rh63–H70 formed"}]}, "structures": {"about": "Positions in Å of the reacting groups and the atoms that hold them, with the vacuum along +z. The slab is periodic in its plane, so two bonded atoms may be printed a cell apart. The minima and saddles are r²SCAN+rVV10's.", "the path's start": "Rh51 2.67 1.55 12.51; Rh55 5.35 1.55 12.62; Rh62 1.33 -0.78 12.50; Rh63 -0.01 1.55 12.50; C65 5.19 1.49 14.69; C66 3.87 1.99 15.22; H67 5.36 0.44 14.97; H68 6.03 2.09 15.05; H69 3.78 1.82 16.30; H70 3.00 1.46 14.78; H71 3.73 3.07 15.04", "the saddle": "Rh51 2.68 1.54 12.64; Rh55 5.33 1.54 12.62; Rh62 1.33 -0.79 12.51; Rh63 -0.02 1.55 12.50; C65 4.73 1.52 14.62; C66 3.25 1.54 14.79; H67 5.21 0.63 15.04; H68 5.20 2.44 14.99; H69 2.89 0.78 15.50; H70 2.27 0.70 13.95; H71 2.81 2.50 15.04", "the path's end": "Rh51 2.72 1.56 12.69; Rh55 5.36 1.55 12.60; Rh62 1.33 -0.81 12.52; Rh63 -0.03 1.56 12.52; C65 4.90 1.63 14.65; C66 3.44 1.60 14.70; H67 5.41 0.75 15.04; H68 5.37 2.56 14.98; H69 3.01 0.69 15.13; H70 1.28 0.77 13.48; H71 2.96 2.50 15.07"}, "notes_on_the_results": {"doubts": ["In r²SCAN+rVV10 this slab is slightly lower with weak magnetic moments, which are probably an artefact of the functional."]}, "run_times": ["search for the lowest product with the learned potential PET-MAD and D3(BJ), 2 runs (71 to 72 atoms): 251 to 431 s each on 16 vCPUs (AMD EPYC).", "first guesses at the step's saddles with the learned potential PET-MAD and D3(BJ), 2 runs (71 to 72 atoms): 166 to 306 s each on 16 vCPUs (AMD EPYC, Intel Xeon).", "relaxations with a learned potential, and not DFT, 2 runs (71 atoms): 12 to 20 s each on one shared H100.", "checks of the proposed structures with the learned potential PET-MAD and D3(BJ), 3 runs (71 to 72 atoms): 18 to 90 s each on 8 vCPUs (AMD EPYC).", "r²SCAN+rVV10 relaxation in our DFT code, with the learned potential PET-MAD choosing the steps, 10 runs (64 to 71 atoms): 109 to 1,377 s each on 16 vCPUs (AMD EPYC, Intel Xeon).", "r²SCAN+rVV10 single point in our DFT code, with a search for lower electronic states, 13 runs (64 to 71 atoms): 333 to 1,765 s each on 16 vCPUs (AMD EPYC, Intel Xeon, Intel Xeon Platinum 8259CL).", "r²SCAN+rVV10 relaxation of a molecule in our DFT code, with the learned potential PET-MAD choosing the steps (8 atoms): 16 s on 8 vCPUs (AMD EPYC).", "r²SCAN+rVV10 single point of a molecule in our DFT code, with a search for lower electronic states (8 atoms): 13 s on 8 vCPUs (AMD EPYC).", "search for the step's paths with the learned potential PET-MAD and D3(BJ) (71 atoms): 2,332 s on 16 vCPUs (AMD EPYC).", "searches for saddles and their ends with a learned potential, and not DFT, 3 runs (71 atoms): 13 to 81 s each on one shared H100.", "turning groups about their bonds, with no energies: 3 s on 4 vCPUs (AMD EPYC).", "r²SCAN+rVV10 search for saddles and their ends in our DFT code, with the learned potential PET-MAD choosing the steps (71 atoms): 9,525 s on 16 vCPUs (AMD EPYC).", "rev-vdW-DF2 single point in our DFT code, with a search for lower electronic states, 2 runs (71 atoms): 264 to 350 s each on 16 vCPUs (Intel Xeon).", "RPBE single point in our DFT code, with a search for lower electronic states, 2 runs (71 atoms): 229 to 258 s each on 16 vCPUs (Intel Xeon).", "rev-vdW-DF2 single points on 2 structures in our DFT code, with a search for lower electronic states (71 atoms): 554 s on 16 vCPUs (Intel Xeon).", "RPBE single points on 2 structures in our DFT code, with a search for lower electronic states (71 atoms): 1,097 s on 16 vCPUs (Intel Xeon).", "r²SCAN+rVV10 force constants by finite differences in our DFT code, 3 runs (71 atoms): 2,697 to 3,809 s each on 16 vCPUs (AMD EPYC, Intel Xeon)."]}